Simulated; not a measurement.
{"formula": "RbBiCdTe3", "space_group": "P2_1/m", "property": "orbital make-up of the electronic states", "method": {"name": "r²SCAN+rVV10, with Löwdin's projections of the states", "program": "our DFT code", "known_error": "In our tests on 61 crystals, our DFT code and VASP agreed within 0.05 eV on a centre and 1 point on a share nine times in ten, but another choice of orbitals often changes a share by 10 to 60% of itself, and typically moves a centre by 0.1 eV, or by 0.3 for an early metal's d and 0.7 for a metal's p."}, "notes": ["Our DFT code projects the states on free atoms' orbitals, made orthogonal by Löwdin's method, and our own script averages over energy, so counts and shares are approximate.", "A shell's centre is the mean energy of the middle 80% of its filled states, over all its element's atoms, and its marks are the means around their 10% and 90% points. Its count includes its share of the bonds, so a formally empty shell has one too.", "In our tests against measurement (in arXiv:1505.05245 and arXiv:2007.11150), r²SCAN put the d states of Zn and Cd 1.6 to 3.2 eV too high.", "Energies are from the valence-band top, and states are counted down to −17 eV. A shell may have gaps between its marks, so its centre is a mean and needn't be a level. Weight in a distant band can pull a mark far out, and the centre too.", "The shares of the highest filled and the lowest empty state are means over any states that are degenerate with them. Those within 0.3 eV can differ, since a flatter band nearby can outweigh that state.", "The rest of the states lies in shells that aren't named, such as most elements' outer s, or in no orbital, as between the atoms. Most metals' empty p shells aren't projected on, so their neighbours' counts and shares take in part of that weight.", "These states are calculated without spin–orbit coupling, which would split Bi 6p, Rb 4p and Te 5p.", "The remaining notes are on the crystal's structure and ground state.", "Without spin–orbit coupling, the gap in r²SCAN+rVV10 of a compound of Pb, Bi or Po can be far wider than the real one, as it is in PbTe and Bi₂Te₃.", "With spin–orbit coupling a gap in r²SCAN+rVV10 is usually too narrow, so it needn't be nearer the real one than the gap without."], "caution": "The crystal's structure or ground state is in some doubt; see the notes after the results.", "values": {"filled_shells": {"Rb 4p": {"electrons_per_atom": 6.0, "centre_eV": -10.98, "lower_mark_eV": -11.1, "upper_mark_eV": -10.6}, "Bi 6s": {"electrons_per_atom": 2.0, "centre_eV": -10.24, "lower_mark_eV": -12.3, "upper_mark_eV": -4.0}, "Bi 6p": {"electrons_per_atom": 2.5, "centre_eV": null, "lower_mark_eV": null, "upper_mark_eV": -1.5}, "Cd 4d": {"electrons_per_atom": 10.0, "centre_eV": -8.24, "lower_mark_eV": -8.7, "upper_mark_eV": -8.0}, "Te 5s": {"electrons_per_atom": 1.9, "centre_eV": -10.13, "lower_mark_eV": -11.5, "upper_mark_eV": -7.2}, "Te 5p": {"electrons_per_atom": 4.8, "centre_eV": -1.51, "lower_mark_eV": -3.8, "upper_mark_eV": -0.4}}, "shares_within_0.3_eV_of_the_valence_band_top_percent": {"Te 5p": 89, "Bi 6s": 6, "Bi 6p": 1, "Cd 4d": 1, "the rest": 3}, "shares_within_0.3_eV_of_the_conduction_band_bottom_percent": {"Bi 6p": 57, "Te 5p": 22, "Te 5s": 9, "the rest": 12}, "shares_of_the_highest_filled_state_percent": {"Te 5p": 88, "Bi 6s": 8, "Bi 6p": 1, "Cd 4d": 1, "the rest": 3}, "shares_of_the_lowest_empty_state_percent": {"Bi 6p": 62, "Te 5p": 15, "Te 5s": 12, "the rest": 11}}, "structure": {"cell": {"a": 9.725, "b": 4.558, "c": 10.639, "beta": 106.72}, "sites": [["Rb", "2e", 0.2068, 0.25, 0.2517], ["Bi", "2e", 0.6712, 0.25, 0.1252], ["Cd", "2e", 0.0843, 0.25, 0.6127], ["Te", "2e", 0.1081, 0.25, 0.8826], ["Te", "2e", 0.5404, 0.25, 0.8371], ["Te", "2e", 0.7786, 0.25, 0.4631]], "relaxed_in": "r²SCAN+rVV10", "starting_structure": "a calculated one from the Alexandria database"}, "ground_state": {"method": "r²SCAN+rVV10", "program": "our DFT code", "energy_above_hull_meV_per_atom": 5, "magnetic_order": "none"}, "notes_on_the_results": {"notes": ["Part of Bi 6p lies far down, among the s bands, which pull its lower mark down to −8.6 eV, and can pull its centre too, which comes out at −3.12 eV, so neither is given as a value.", "The highest energy at which Rb 4p holds most of the states is −10.85 eV, and the next band begins 0.15 eV above that.", "The remaining notes are on the crystal's structure and ground state.", "The crystal lies 5 meV per atom above another structure of this formula, one from OQMD in space group Cmcm."]}, "run_times": {"this_property": ["Our DFT code, r²SCAN+rVV10 single point with density of states (12 atoms, 54 k-points, 432-point k-mesh for the density of states): 61 s on 16 vCPUs (Intel Xeon)."]}}